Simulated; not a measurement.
{"molecule": "Ru(CO)4(NCMe)", "what": "The cross section and rate for the ionisation of (acetonitrile)tetracarbonylruthenium by electrons, with its polarisability, in the gas", "formula": "C6H3NO4Ru", "ligands": {"CO": "carbonyl", "NCMe": "acetonitrile"}, "about": "Each species is calculated as one molecule in vacuum, in its lowest form found. Molecules are chosen to fill series, and some have never been made.", "series": ["The ions of M(CO)4(NCMe), in the gas", "The ions of Ru(CO)4L (L neutral), in the gas"], "method": {"structure": "The lowest form found of the neutral, a singlet, from starts that the learned potential OrbMol-v2 proposed. It was relaxed in ωB97X-D3(BJ), in PySCF.", "cross_section": "The binary-encounter-Bethe (BEB) model of Kim and Rudd (Phys. Rev. A 50, 3954), a formula with no fitted constant, on the binding and kinetic energies of Hartree–Fock orbitals from PySCF 2.15.1. Those are in def2-TZVP. The level with the largest share (99%) of the orbital that ωB97X-D3(BJ)'s ion lacks is moved to ωB97M-V's vertical ionisation energy, as is any that lies above that, and the others keep Hartree–Fock's energies, which are often too deep. The rates depend strongly on those levels, so they're rougher than the peak. It's the total over all the ions that a collision gives, but leaves out excitation followed by autoionisation. Orbitals of like energies are listed together. Atoms beyond Ne have that basis uncontracted, and SBKJC core potentials, after Huo and Kim (Chem. Phys. Lett. 319, 576). Ionisation from those cores is left out.", "on_G₀W₀'s_levels": "The same sum, on ωB97X-D3(BJ)'s orbitals in that basis, with their binding energies from PySCF's G₀W₀ (density-fitted, by analytic continuation), and with no level moved. Each estimates a band of the photoelectron spectrum, without spin–orbit coupling, though beyond about 20 eV a real band often breaks up into satellites. Levels that DFT puts deeper than 40 eV only keep DFT's energies, and are marked so. A level's make-up is Löwdin's, in the free atoms' orbitals.", "dipole_and_polarisability": "ωB97M-V without its VV10 term, in PySCF, with all electrons in x2c-TZVPPall and diffuse functions. The polarisability is the electronic part alone, from the dipole in small static fields."}, "checks_against_measurements": ["On 1 measured peak cross section of a transition metal's compound, BEB on Hartree–Fock's levels is off by 0.30 Å² (2.0%), but that is too few to judge. BEB on G₀W₀'s levels is off by 9.7%.", "The rates, and the cross sections away from the peak, aren't checked.", "On 23 measured first photoelectron bands of transition metals' compounds (mostly closed shells), G₀W₀ is off by a mean of 0.25 eV (2.6%) and at most 0.7 eV, which passes the limit of 5% that was set beforehand. Their deeper levels aren't checked.", "On 16 measured polarisabilities (of hydrides, halides, three metallocenes and OsO4), ωB97M-V is off by a mean of 0.31 Å³ (3.6%), which passes the limit of 6% that was set beforehand, as do its trends. It had no case like this one, so this counts as unchecked."], "vertical_ionisation_energy_eV": {"ωB97M-V": 7.44, "PBE0-D3(BJ)": 7.59, "r²SCAN-D4": 7.67, "B2GP-PLYP-D3(BJ)": 7.84}, "Hartree–Fock_orbitals_[binding_eV,kinetic_eV,electrons]": [[8.2, 51.5, 4, "moved to the ionisation energy"], [10.9, 62.1, 4], [14.6, 40.3, 4], [16.3, 54.8, 6], [16.7, 52.1, 6], [17.3, 50.5, 12], [18.1, 27.3, 4], [18.8, 46.5, 2], [20.4, 47.6, 2], [21.3, 69.1, 6], [21.9, 61.3, 2], [29.3, 38.2, 2], [35.2, 61.0, 2], [40.4, 77.3, 8], [60.1, 59.6, 6], [87.5, 37.2, 2], [308.9, 436.1, 12], [425.5, 602.0, 2], [561.4, 794.4, 8]], "BEB_cross_section_Å²": {"8 eV": 0.21, "10 eV": 0.996, "12 eV": 1.86, "15 eV": 3.16, "20 eV": 6.38, "30 eV": 13.1, "50 eV": 19.3, "70 eV": 21.3, "100 eV": 21.6, "200 eV": 18.2, "500 eV": 11.2, "1000 eV": 6.95}, "its_peak": {"eV": 88, "Å²": 21.7}, "BEB_rate_coefficient_for_Maxwellian_electrons_m³_per_s": {"kT = 2 eV": {"value": 1.1e-15, "with_the_methods'_highest_and_lowest_ionisation_energies": [8.3e-16, 1.1e-15]}, "kT = 3 eV": {"value": 5.6e-15, "with_the_methods'_highest_and_lowest_ionisation_energies": [4.8e-15, 5.6e-15]}, "kT = 5 eV": {"value": 2.8e-14, "with_the_methods'_highest_and_lowest_ionisation_energies": [2.6e-14, 2.8e-14]}, "kT = 10 eV": {"value": 1.4e-13, "with_the_methods'_highest_and_lowest_ionisation_energies": [1.3e-13, 1.4e-13]}}, "on_G₀W₀'s_levels": {"G₀W₀_levels_[binding_eV,kinetic_eV,electrons,make-up]": [[7.5, 54.0, 4, "47% Ru 4d, 20% C 2p"], [9.2, 62.2, 4, "73% Ru 4d"], [13.8, 42.8, 4, "44% N 2p, 32% C 2p"], [14.4, 56.0, 6, "43% O 2p, 22% C 2p"], [15.1, 53.2, 12, "54% O 2p, 28% C 2p"], [15.5, 50.4, 6, "53% O 2p, 34% C 2p"], [16.6, 52.0, 2, "28% N 2p, 24% C 2p"], [17.0, 28.2, 4, "62% C 2p, 24% H 1s"], [18.2, 68.3, 6, "48% O 2p, 21% C 2s"], [18.4, 48.9, 2, "37% C 2p"], [18.7, 56.1, 2, "26% C 2s, 24% O 2p"], [25.9, 39.6, 2, "48% C 2s, 24% C 2p"], [30.1, 62.1, 2, "44% N 2s, 28% C 2s"], [34.0, 78.5, 8, "58% O 2s"], [53.3, 60.0, 6, "97% Ru 4p", "DFT's"], [76.8, 37.5, 2, "93% Ru 4s", "DFT's"], [282.5, 435.4, 12, "99% C 1s", "DFT's"], [394.1, 601.3, 2, "99% N 1s", "DFT's"], [524.7, 793.7, 8, "100% O 1s", "DFT's"]], "BEB_cross_section_Å²": {"8 eV": 0.179, "10 eV": 1.08, "12 eV": 2.18, "15 eV": 3.75, "20 eV": 8.56, "30 eV": 16.2, "50 eV": 23.1, "70 eV": 25.1, "100 eV": 25.1, "200 eV": 20.9, "500 eV": 12.8, "1000 eV": 7.87}, "its_peak": {"eV": 84, "Å²": 25.4}, "BEB_rate_coefficient_for_Maxwellian_electrons_m³_per_s": {"kT = 2 eV": 1.2e-15, "kT = 3 eV": 6.8e-15, "kT = 5 eV": 3.5e-14, "kT = 10 eV": 1.7e-13}, "agreement": "Its first level, at 7.48 eV, is within 1% of ωB97M-V's vertical ionisation energy without its spin–orbit shift. Its peak is 17% above that on Hartree–Fock's levels, and its rate at kT = 3 eV is 20% above theirs."}, "in_ωB97M-V": {"dipole_moment_D": 7.45, "mean_polarisability_Å³": 19.9}, "atoms_in_ωB97X-D3(BJ)_Å": "Ru 0.000 0.000 0.000; C -0.475 1.439 -1.224; O -0.756 2.293 -1.935; C -1.404 -0.983 0.925; O -2.231 -1.555 1.473; C 0.136 1.215 1.429; O 0.218 1.953 2.298; C 1.865 -0.519 0.219; O 2.962 -0.820 0.355; C -0.334 -3.049 -3.560; C -0.231 -2.099 -2.455; N -0.149 -1.356 -1.589; H 0.400 -2.794 -4.337; H -1.345 -3.009 -3.989; H -0.136 -4.066 -3.193", "run_times": ["ωB97X-D3(BJ) relaxations of a neutral species, with its vibrations, and its single points in four functionals and with spin–orbit coupling, and its ions at that structure, its Hartree–Fock orbitals and its dipole in small fields, in PySCF (15 atoms): 1,309 s on 16 vCPUs (AMD EPYC).", "ωB97X-D3(BJ) single points of a neutral and its cation, with the neutral's Hartree–Fock orbitals and G0W0 levels, in PySCF (15 atoms): 261 s on 16 vCPUs (Intel Xeon)."]}